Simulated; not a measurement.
{"formula": "GdMnO3", "space_group": "Pnma", "property": "Mössbauer parameters", "of": {"nucleus": "155Gd"}, "method": {"name": "r²SCAN", "program": "dft", "known_error": "In our tests its isomer shifts missed 17 measured ones by 0.02 mm/s on average, of a range of 0.7."}, "notes": ["The parameters are for atoms at rest. Velocities are for the γ ray of 86.5 keV. They are calculated without the U, on the structure and in the magnetic order that r²SCAN+U gave. The coupling is eQVzz, for the ground level's tabulated quadrupole moment Q of +1270 mb (Stone, IAEA, INDC(NDS)-0833, 2021).", "The isomer shift is against a source in SmPd₃, from the density at the nucleus by a straight line that is fitted to the measured shifts of 17 sites. Thirteen of those sites are in closely related silicides, and none is in an oxide. In our tests on three metals, Vzz was 0.4 to 1.6 times the measured one.", "Spin–orbit coupling is left out, which can move the gradients at and beside Gd. In our tests it moved some heavy elements' by next to nothing, and Bi's in Bi₂Se₃ by over half.", "The gradients are those of the magnetic state, whose order, uneven filling of the orbitals or slight distortion can give a site a gradient or an asymmetry that the structure's symmetry forbids.", "The remaining notes are on the crystal's structure and ground state.", "In our tests on oxides, the gap in r²SCAN with a U missed measured ones by 0.5 eV on average, and was about as often too wide as too narrow.", "r²SCAN+U can choose the wrong magnetic order, or give one to a crystal that really has none."], "caution": "The crystal's structure or ground state is in some doubt; see the notes after the results.", "structure": {"cell": {"a": 5.855, "b": 7.462, "c": 5.339}, "sites": [["Gd", "4c", 0.079, 0.25, 0.4832], ["Mn", "4a", 0, 0, 0], ["O", "4c", 0.4665, 0.25, 0.6061], ["O", "8d", 0.176, 0.5513, 0.7061]], "relaxed_in": "r²SCAN+U (U = 1.7 eV on Mn)", "starting_structure": "a measured one from the Crystallography Open Database"}, "values": {"sites": {"Gd": {"isomer_shift_mm_per_s": 0.55, "quadrupole_coupling_mm_per_s": -5.22, "Vzz_1e21_V_per_m2": -11.9, "asymmetry": 0.27, "Vzz_axis": "at 70° to its shortest bond (to O)"}}}, "ground_state": {"method": "r²SCAN+U", "program": "dft", "energy_above_hull_meV_per_atom": 0, "magnetic_order": "ferrimagnetic"}, "notes_on_the_results": {"notes": ["No hyperfine field is given, since in our tests at Eu and Gd its contact part was 3 to 8 times the whole measured field.", "The remaining notes are on the crystal's structure and ground state.", "The electrons with a U may settle in several states, and this is the lowest that a search found in this cell."]}, "run_times": {"this_property": ["r²SCAN single point (20 atoms, 54 k-points, spin-polarised): 43 s on 4 vCPUs (AMD EPYC).", "r²SCAN single point (20 atoms, 160 k-points, spin-polarised): 36 s on 16 vCPUs (AMD EPYC).", "r²SCAN single point with electric field gradients (20 atoms, 160 k-points, spin-polarised): 32 s on 16 vCPUs (AMD EPYC).", "Together these used 21 vCPU-minutes."]}}